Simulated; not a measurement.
{"film": "amorphous In–Ga–Zn oxide (In:Ga:Zn = 5:1:3)", "defect": "one added H", "method": "Plane-wave PAW DFT in our DFT code, at the one k-point (¼, ¼, ¼) and at the film's own fixed lattice. r²SCAN found the structures, with the middle of a smooth cutoff at 330 eV in the searches and then at 540 eV. HSE06, DD-PBE0 and HISS are single points at those structures, at 510 eV. DD-PBE0 has 1/ε∞ = 0.255 of exact exchange, by the film's calculated ε∞, and HISS is a double range-separated hybrid. An even number of electrons was relaxed without spin, and then tested for a lower magnetic state in r²SCAN, but in the hybrids only at saddles with a narrow gap. \"HSE06, relaxed\" is no single point, but has each structure converged again in HSE06. At each charge DFT relaxed starting structures about the site, and for a full shell that stayed there a learned potential proposed more. The lowest form at the site was taken, which needn't be the lowest in the cell. Where hops were searched, it then settled, step by step, into any lower minimum that it reaches with its electrons kept, either over less than 0.2 eV or, if that minimum is no hop away, by a way no higher than its lowest hop. Values are for the settled form unless they say otherwise. H was searched throughout one sphere, of radius 3.5 Å about an O, so its forms lie at different places. At +1 it's a hydroxyl. At −1 it was searched as H⁻ on metal, and separately as a hydroxyl beside two electrons that metals trap within 4.2 Å of the H, and a level takes the lower of those in each method unless it says otherwise. That second search mostly began by drawing two metals together as the O between them made way. It had no learned potential, hops or settling, so how fast its form arises is unknown, and charge 0 wasn't started from it. A formation energy has the Fermi level at the conduction edge, counts O from ½O₂ and H from ½H₂ at rest, and has Kumagai and Oba's correction for a charge's images. A level (q/q′) is the Fermi level at which those charges tie. Levels are counted from the same method's conduction edge in the perfect cell, with its atoms at rest, so a negative one is in the gap and a positive one in the band. A hop moves an O or H by over 1.5 Å to another site, or changes what an H is bonded to. It keeps any trapped electrons at every minimum and saddle on its way, and in r²SCAN has a barrier back of at least 0.15 eV. Its barrier is r²SCAN's highest saddle over the start, with no zero-point energy or correction for images. Where it has several, those within 0.1 eV of that one were tested too, and some lower ones, as where its prefactor is large. Its rate adds the waiting time over any of them that lengthens the wait by a quarter or more in some method. An untested one may still be the slowest. A rate is along that one way, and counts no time in any minimum but the start. A hop's end may fall further. A single hop may be undone, so these aren't the activation energies of diffusion. Rates are from harmonic transition-state theory with quantum modes and no thermal expansion, times Skodje and Truhlar's tunnelling factor for a parabolic barrier. A prefactor is one saddle's rate divided by exp(−barrier/kT), so it includes the zero-point energy, which the barrier leaves out. Every method's rate has r²SCAN's prefactor, in which any other mode within 15 cm⁻¹ of zero counts as 15. A site that has no such form, as one that traps nothing, has no value. A hop is a site's lowest of its sort in r²SCAN, even where the defect would sooner ionise. A site has no value where none of that sort was converged, and may have none where its search suggests a lower one, so those that have one needn't be typical. Nor has it one in a method in which the hop is shallow, with a filled level at its start or a counted saddle over the conduction edge or within 0.3 eV of it. Two sites of a cell that give the same values, as where they lead to one form, count once. Each quantity is over the sites that have it in all the methods shown, and a method that lacks over a fifth of its sites isn't shown. Sites are grouped by the metals about the vacant site, the hydroxyl's O or the hydride, and for a level about the O that was taken out.", "film's_making": "The film is modelled by 6 cubic, periodic and stoichiometric cells of 168 atoms, with no surface and no hydrogen of their own. A learned potential cooled each from a melt, at 10 K/ps from 1,900 to 700 K, at no pressure. 2 more of this film's cells were dropped for beginning to crystallise. r²SCAN relaxed the cells to zero pressure, though a cube keeps a shear stress of about 1 GPa, and aged them: it put a vacancy (neutral, and +2) or a proton at each O, or a hydride beside each metal atom, relaxed, undid that and relaxed again, and kept any form that was over 0.04 eV lower with no O–O or metal–metal bond. A wider search can still find lower ones. A sputtered or ALD film isn't made so, and its structure may differ.", "known_errors": {"levels": "At 34 sites r²SCAN's search was repeated with twice the effort and another seed. Of their 60 forms, 49 kept their energy within 0.05 eV. Seven came out lower, by up to 0.4 eV (about 30% of r²SCAN's gap), and four higher, by up to 0.75. Forms in five compositions were relaxed again in cells eight times as large, in r²SCAN at the lower cutoff and with no new search. Some bare vacancies then gave their electrons to the band, and fell by 0.4 to 1.5 eV (30% of r²SCAN's gap or more), so the small cell can hold forms that a film wouldn't. They were all three neutral ones whose filled level lay within 0.3 eV of the conduction edge, three of 13 from there to 0.7, and seven of nine at +1 within 0.6, but none of 13 deeper forms. With electrons kept at the defect, 39 levels moved by 0.05 eV (root mean square; 4% of that gap), and 81 formation energies by 0.06, but 20 others, in which more than five atoms move over 0.5 Å, by 0.18 (15%). At the same structures, 16 r²SCAN levels differed in VASP by 0.04 eV, and 40 formation energies by 0.07 (root mean squares; 3 and 5% of the gap). From each method's conduction edge, 29 levels lay on average 0.57 eV higher in r²SCAN than in the RPA with G₀W₀'s edge, and 0.40 higher in HSE06 (19 and 14% of G₀W₀'s gap). DD-PBE0's and HISS's differed from the RPA's by 2 and 5% of it (root mean squares), though their gaps are 17% wider. Those tests were made before the hydroxyl was searched at −1. With about twice the starts its energy stayed within 0.05 eV at 17 of 24 sites, fell at six, by up to 0.3 eV (about 25% of r²SCAN's gap), and rose at one, by 0.4. A site then also starts from the whole cell's other minima, which lowered about one in eight, by a median of 0.3 eV and up to 1.2. Others may be missed by as much. In cells eight times as large, 20 forms with two electrons trapped beside one H were relaxed again too. Five of the nine whose filled level lay over r²SCAN's conduction edge or within 0.3 eV of it gave them to the band, but none of 11 deeper ones. With their electrons kept, their levels moved by 0.05 eV (root mean square; 3% of r²SCAN's gap). With the hydroxyl, 13 r²SCAN levels differed in VASP by 0.02 eV (2% of the gap), and 11 lay on average 0.57 eV over the RPA's, HSE06's 0.36 over, DD-PBE0's 0.04 under and HISS's 0.06 over (19, 12, 1 and 2% of G₀W₀'s gap). The correction for images puts its whole charge at the H, which by a model of two point charges lowers its level by about 0.02 eV.", "hops": "At 34 sites r²SCAN's search was repeated with twice the effort and another seed. Of their 50 lowest barriers, 37 stayed within 0.05 eV. The rest moved by a median of 24%, and three several-fold, mostly as the defect began in another form. At the full cutoff and with opposite finite differences, 12 hops' r²SCAN prefactors moved by 0.08 of a decade (root mean square; 20%), but the harmonic approximation itself wasn't tested. Converged again in cells eight times as large, in r²SCAN at the lower cutoff, 61 barriers moved by 0.10 eV (root mean square; 12% of their mean), and most where the defect rearranges the film widely. Nine more had saddles whose filled level lay over r²SCAN's conduction edge or within 0.3 eV of it, and at least four of those ionised. Even with their electrons kept at the defect, the nine fell by 25% on average (17% in HSE06 at those structures), and two by over 75%. At the same structures, 31 r²SCAN barriers differed in VASP by 0.05 eV (root mean square; 6%). Against the RPA at the same structures, 36 barriers of defects with H were on average 12% lower in r²SCAN, and 7 to 8% in HSE06 and DD-PBE0, while HISS's scattered by 12%. For 24 of bare vacancies, the root mean square difference was 5% in HSE06 and DD-PBE0, 10% in r²SCAN and 14% in HISS. "}, "lab_check": {"levels": "We found no measured thermodynamic level or formation energy of this defect in an amorphous film, so those and their trends with composition are unchecked. r²SCAN and HSE06 make H a shallow donor in crystalline ZnO, In₂O₃ and β-Ga₂O₃, as H or muonium is observed to be, while DD-PBE0 and HISS put its (+1/−1) level 0.3 eV under β-Ga₂O₃'s conduction edge. In dense amorphous InGaZnO₄ each method makes the lowest H⁺ stabler than the lowest H⁻ up to the conduction edge, in all eight cells, and in HSE06 no neutral atom was stable at any of 58 sites, as measured carriers and muons imply. A hydroxyl beside two trapped electrons, which was searched after that check, is stabler than the cell's lowest H⁺ at the edge in one of them in DD-PBE0 and HISS, and in none in r²SCAN or HSE06. With no bar set, H⁻'s filled level there (at the 50 or so sites where it stood out from the valence band) was on average 27% shallower in HSE06 than a measured state that grows with H but may be OH's, and 3 to 6% deeper in HISS and DD-PBE0. Five of hydrogen's harmonic wavenumbers in crystalline ZnO and In₂O₃ were 5.3% from measured ones in r²SCAN (root mean square, with the stretches' anharmonicity taken out), which just misses our bar of 5%. HSE06's gap of amorphous InGaZnO₄ is 21% under measured ones, and DD-PBE0's and HISS's are 8 to 9% over.", "hops": "We found no measurement of single hops in a film, or of H⁻'s, so only H⁺'s long-range diffusion was tested. For H⁺ in crystalline In₂O₃, HSE06's diffusivity at 450 °C was 6 times the measured one, within our bar of 30 times, but its activation energy was 44% (0.21 eV) too high, which misses our bar of 25%. In amorphous InGaZnO₄, HSE06's diffusivity (a geometric mean of eight cells) was off from four measured ones by a factor of 12 (from the logarithms' root mean square), within the bar of 30, being about 12 times too low at 100 °C and 19 times too high at 400. Its activation energy was 54% (0.44 eV) over the slope through those four, which misses the bar of 25%, and the other methods' were 46 to 68% over. The search was widened after the first comparison, in which HSE06 had a factor of 14 and 61%. The four are from one study, by way of a later paper's figure, of films rich in H whose ratio we took to be 1:1:1, and don't lie on one line: deuterium's slope up to 200 °C is 0.89 eV, and H's from 300 °C is 1.29. In crystalline ZnO, where we set no bar as measured slopes disagree, HSE06's diffusivity at 300 °C was about 85 times two measured ones, which traps may lower. Models of films' anneals and transistors' drift that were built on like calculations have missed their tests against measurements."}, "density_g/cm³": 6.31, "sites": "24 in 6 cells, each chosen at random, apart from its cell's others", "mean_gap_eV": {"r²SCAN": 1.08, "HSE06": 2.14, "DD-PBE0": 2.88, "HISS": 3.05, "HSE06, relaxed": 2.19}, "sites_that_trap_no_further_electrons_in_r²SCAN,_which_alone_searched_them": 0, "other_sites_by_their_stable_charge_at_the_conduction_edge,_before_any_hop": {"r²SCAN": {"+1": 24}, "HSE06": {"+1": 24}, "DD-PBE0": {"+1": 24}, "HISS": {"+1": 24}, "HSE06, relaxed": {"+1": 21}}, "sites_whose_lowest_way_out_found_in_r²SCAN_is_to_ionise,_by_charge": {"−1": 8}, "the level (+1/−1) from the conduction edge, in eV": {"sites": 21, "mean": {"r²SCAN": 1.08, "HSE06": 0.94, "DD-PBE0": 0.63, "HISS": 0.7, "HSE06, relaxed": 0.89}, "standard_deviation": {"r²SCAN": 0.15, "HSE06": 0.15, "DD-PBE0": 0.15, "HSE06, relaxed": 0.15}, "least": {"r²SCAN": 0.88, "HSE06": 0.64, "DD-PBE0": 0.32, "HISS": 0.25, "HSE06, relaxed": 0.6}, "most": {"r²SCAN": 1.5, "HSE06": 1.31, "DD-PBE0": 0.99, "HISS": 1.02, "HSE06, relaxed": 1.27}, "note": "At 16 of those 21 sites it rests on a form that is shallow in r²SCAN, with a filled level over the conduction edge or within 0.3 eV of it, and half or more of such forms ionised in a larger cell."}, "the level (+1/−1) from the conduction edge once each charge has made the most downhill of its lowest few hops, if any, in eV": {"sites": 21, "mean": {"r²SCAN": 1.09, "HSE06": 0.95, "DD-PBE0": 0.64, "HISS": 0.7, "HSE06, relaxed": 0.91}, "standard_deviation": {"r²SCAN": 0.17, "HSE06": 0.17, "DD-PBE0": 0.17, "HISS": 0.21, "HSE06, relaxed": 0.17}, "least": {"r²SCAN": 0.88, "HSE06": 0.7, "DD-PBE0": 0.38, "HISS": 0.31, "HSE06, relaxed": 0.66}, "most": {"r²SCAN": 1.5, "HSE06": 1.31, "DD-PBE0": 0.99, "HISS": 1.05, "HSE06, relaxed": 1.27}, "note": "At 16 of those 21 sites it rests on a form that is shallow in r²SCAN, with a filled level over the conduction edge or within 0.3 eV of it, and half or more of such forms ionised in a larger cell."}, "the formation energy at charge +1, in eV": {"sites": 22, "mean": {"r²SCAN": -1.2, "HSE06": -1.08, "DD-PBE0": -0.77, "HISS": -0.78, "HSE06, relaxed": -1.03}, "standard_deviation": {"r²SCAN": 0.23, "HSE06": 0.24, "DD-PBE0": 0.24, "HISS": 0.26, "HSE06, relaxed": 0.24}, "least": {"r²SCAN": -1.52, "HSE06": -1.43, "DD-PBE0": -1.12, "HISS": -1.18, "HSE06, relaxed": -1.39}, "most": {"r²SCAN": -0.63, "HSE06": -0.46, "DD-PBE0": -0.14, "HISS": -0.1, "HSE06, relaxed": -0.43}, "HSE06's_mean_by_the_metals": {"In2Zn": "-1.16 at 6 sites", "In3": "-0.93 at 6 sites"}}, "the formation energy at charge −1, in eV": {"sites": 23, "mean": {"r²SCAN": 0.99, "HSE06": 0.83, "DD-PBE0": 0.53, "HISS": 0.64, "HSE06, relaxed": 0.79}, "standard_deviation": {"r²SCAN": 0.28, "HSE06": 0.28, "DD-PBE0": 0.28, "HISS": 0.28, "HSE06, relaxed": 0.28}, "least": {"r²SCAN": 0.52, "HSE06": 0.32, "DD-PBE0": 0.01, "HISS": -0.03, "HSE06, relaxed": 0.28}, "most": {"r²SCAN": 1.68, "HSE06": 1.46, "DD-PBE0": 1.13, "HISS": 1.01, "HSE06, relaxed": 1.42}, "note": "At 17 of those 23 sites it rests on a form that is shallow in r²SCAN, with a filled level over the conduction edge or within 0.3 eV of it, and half or more of such forms ionised in a larger cell."}, "the highest filled Kohn–Sham level with over 8% on H, where that is near or over the valence edge, at charge −1, from the conduction edge, in eV": {"sites": 20, "mean": {"r²SCAN": -0.73, "HSE06": -1.6, "DD-PBE0": -2.32, "HISS": -2.37, "HSE06, relaxed": -1.67}, "standard_deviation": {"r²SCAN": 0.2, "HSE06": 0.22, "DD-PBE0": 0.22, "HISS": 0.25, "HSE06, relaxed": 0.2}, "least": {"r²SCAN": -1.05, "HSE06": -1.9, "DD-PBE0": -2.62, "HISS": -2.73, "HSE06, relaxed": -1.96}, "most": {"r²SCAN": -0.39, "HSE06": -1.24, "DD-PBE0": -1.96, "HISS": -1.95, "HSE06, relaxed": -1.34}, "HSE06's_mean_by_the_metals": {"In2": "-1.55 at 5 sites", "InZn": "-1.55 at 7 sites"}, "note": "It leaves out any site whose level is buried in the valence band in one of these methods, and so may be too shallow."}, "the trapped electrons' Kohn–Sham level, where it's the highest filled one, at charge −1, from the conduction edge, in eV": {"sites": 23, "mean": {"r²SCAN": -0.08, "HSE06": -0.58, "DD-PBE0": -1.25, "HISS": -1.02, "HSE06, relaxed": -0.74}, "standard_deviation": {"r²SCAN": 0.26, "HSE06": 0.35, "DD-PBE0": 0.38, "HISS": 0.45, "HSE06, relaxed": 0.25}, "least": {"r²SCAN": -0.48, "HSE06": -1.09, "DD-PBE0": -1.79, "HISS": -1.7, "HSE06, relaxed": -1.14}, "most": {"r²SCAN": 0.39, "HSE06": 0.09, "DD-PBE0": -0.52, "HISS": -0.14, "HSE06, relaxed": -0.31}, "note": "It leaves out any site whose level is buried in the valence band in one of these methods, and so may be too shallow. At 17 of those 23 sites it rests on a form that is shallow in r²SCAN, with a filled level over the conduction edge or within 0.3 eV of it, and half or more of such forms ionised in a larger cell."}, "the level (+1/−1) from the conduction edge with H⁻ alone at −1, in eV": {"sites": 22, "mean": {"r²SCAN": 1.36, "HSE06": 1.24, "DD-PBE0": 0.92, "HISS": 0.9, "HSE06, relaxed": 1.2}, "standard_deviation": {"r²SCAN": 0.18, "HSE06": 0.18, "DD-PBE0": 0.18, "HISS": 0.2, "HSE06, relaxed": 0.18}, "least": {"r²SCAN": 0.96, "HSE06": 0.79, "DD-PBE0": 0.46, "HISS": 0.37, "HSE06, relaxed": 0.75}, "most": {"r²SCAN": 1.83, "HSE06": 1.69, "DD-PBE0": 1.37, "HISS": 1.38, "HSE06, relaxed": 1.65}}, "the formation energy at charge −1 with H⁻ alone, in eV": {"sites": 24, "mean": {"r²SCAN": 1.54, "HSE06": 1.41, "DD-PBE0": 1.08, "HISS": 1.03, "HSE06, relaxed": 1.37}, "standard_deviation": {"r²SCAN": 0.21, "HSE06": 0.21, "DD-PBE0": 0.21, "HISS": 0.25, "HSE06, relaxed": 0.21}, "least": {"r²SCAN": 1.18, "HSE06": 1.05, "DD-PBE0": 0.71, "HISS": 0.59, "HSE06, relaxed": 1.02}, "most": {"r²SCAN": 2.2, "HSE06": 2.04, "DD-PBE0": 1.72, "HISS": 1.72, "HSE06, relaxed": 2.01}, "HSE06's_mean_by_the_metals": {"In2": "1.46 at 8 sites", "InZn": "1.34 at 8 sites"}}, "the energy at charge −1 of the hydroxyl beside trapped electrons, over H⁻'s, in eV": {"sites": 23, "mean": {"r²SCAN": -0.55, "HSE06": -0.57, "DD-PBE0": -0.55, "HISS": -0.36, "HSE06, relaxed": -0.58}, "standard_deviation": {"r²SCAN": 0.31, "HSE06": 0.31, "DD-PBE0": 0.31, "HISS": 0.35, "HSE06, relaxed": 0.31}, "least": {"r²SCAN": -1.17, "HSE06": -1.19, "DD-PBE0": -1.18, "HISS": -0.99, "HSE06, relaxed": -1.19}, "most": {"r²SCAN": 0.02, "HSE06": 0.06, "DD-PBE0": 0.07, "HISS": 0.33, "HSE06, relaxed": 0.04}, "note": "At 17 of those 23 sites it rests on a form that is shallow in r²SCAN, with a filled level over the conduction edge or within 0.3 eV of it, and half or more of such forms ionised in a larger cell."}, "the barrier of the lowest hop found at charge +1 (the proton moves to another O), in eV": {"sites": 19, "mean": {"r²SCAN": 0.69, "HSE06": 0.72, "DD-PBE0": 0.73, "HISS": 0.8, "HSE06, relaxed": 0.72}, "standard_deviation": {"r²SCAN": 0.21, "HSE06": 0.22, "DD-PBE0": 0.22, "HISS": 0.24, "HSE06, relaxed": 0.21}, "least": {"r²SCAN": 0.24, "HSE06": 0.27, "DD-PBE0": 0.28, "HISS": 0.36, "HSE06, relaxed": 0.27}, "most": {"r²SCAN": 1.05, "HSE06": 1.07, "DD-PBE0": 1.08, "HISS": 1.17, "HSE06, relaxed": 1.05}, "HSE06's_mean_by_the_metals": {"In2Zn": "0.89 at 5 sites", "In3": "0.52 at 4 sites"}}, "log10 of the rate per second of the lowest hop found at charge +1 (the proton moves to another O), at 100 °C": {"sites": 19, "mean": {"r²SCAN": 4.9, "HSE06": 4.5, "DD-PBE0": 4.4, "HISS": 3.5, "HSE06, relaxed": 4.5}, "standard_deviation": {"r²SCAN": 3.1, "HSE06": 3.0, "DD-PBE0": 3.1, "HISS": 3.2, "HSE06, relaxed": 3.0}}, "log10 of the rate per second of the lowest hop found at charge +1 (the proton moves to another O), at 250 °C": {"sites": 19, "mean": {"r²SCAN": 7.3, "HSE06": 6.9, "DD-PBE0": 6.9, "HISS": 6.2, "HSE06, relaxed": 7.0}, "standard_deviation": {"r²SCAN": 2.2, "HSE06": 2.2, "DD-PBE0": 2.2, "HISS": 2.3, "HSE06, relaxed": 2.2}}, "log10 of the rate per second of the lowest hop found at charge +1 (the proton moves to another O), at 400 °C": {"sites": 19, "mean": {"r²SCAN": 8.6, "HSE06": 8.3, "DD-PBE0": 8.3, "HISS": 7.8, "HSE06, relaxed": 8.4}, "standard_deviation": {"r²SCAN": 1.7, "HSE06": 1.7, "DD-PBE0": 1.7, "HISS": 1.8, "HSE06, relaxed": 1.7}, "note": "At 1 of the 24 sites the hop is too fast for the theory in some method, and the mean takes its formula's rate all the same, up to kT/h."}, "the barrier of the lowest hop found at charge −1 (H moves among the metals), in eV": {"sites": 23, "mean": {"HSE06": 0.77, "DD-PBE0": 0.78, "HISS": 0.82, "HSE06, relaxed": 0.77}, "standard_deviation": {"HSE06": 0.34, "DD-PBE0": 0.34, "HISS": 0.35, "HSE06, relaxed": 0.34}, "least": {"HSE06": 0.25, "DD-PBE0": 0.25, "HSE06, relaxed": 0.26}, "most": {"HSE06": 1.86, "DD-PBE0": 1.86, "HISS": 1.88, "HSE06, relaxed": 1.86}, "HSE06's_mean_by_the_metals": {"In2": "0.81 at 7 sites", "InZn": "0.63 at 8 sites"}, "note": "In r²SCAN the defect would probably ionise first at 7 of them, and the hop is shallow at 9 of them, where a larger cell would probably lower its barrier."}, "log10 of the rate per second of the lowest hop found at charge −1 (H moves among the metals), at 100 °C": {"sites": 23, "mean": {"HSE06": 2.7, "DD-PBE0": 2.7, "HISS": 2.0, "HSE06, relaxed": 2.7}, "standard_deviation": {"HSE06": 4.7, "DD-PBE0": 4.7, "HISS": 4.7, "HSE06, relaxed": 4.7}}, "log10 of the rate per second of the lowest hop found at charge −1 (H moves among the metals), at 250 °C": {"sites": 23, "mean": {"HSE06": 5.7, "DD-PBE0": 5.6, "HISS": 5.2, "HSE06, relaxed": 5.7}, "standard_deviation": {"HSE06": 3.4, "DD-PBE0": 3.4, "HISS": 3.3, "HSE06, relaxed": 3.4}}, "log10 of the rate per second of the lowest hop found at charge −1 (H moves among the metals), at 400 °C": {"sites": 23, "mean": {"HSE06": 7.3, "DD-PBE0": 7.3, "HISS": 6.9, "HSE06, relaxed": 7.3}, "standard_deviation": {"HSE06": 2.7, "DD-PBE0": 2.7, "HISS": 2.6, "HSE06, relaxed": 2.7}}, "the barrier of the lowest hop found at charge −1 (from H on metal to a hydroxyl), in eV": {"sites": 4, "mean": {"HSE06": 0.97, "DD-PBE0": 0.99, "HISS": 1.19, "HSE06, relaxed": 0.97}, "standard_deviation": {"HSE06": 0.14, "DD-PBE0": 0.15, "HISS": 0.17, "HSE06, relaxed": 0.15}, "least": {"HSE06": 0.8, "DD-PBE0": 0.82, "HISS": 1.02, "HSE06, relaxed": 0.81}, "most": {"HSE06": 1.15, "DD-PBE0": 1.17, "HISS": 1.36, "HSE06, relaxed": 1.15}, "note": "In r²SCAN the defect would probably ionise first at 1 of them, and the hop is shallow at 4 of them, where a larger cell would probably lower its barrier."}, "log10 of the rate per second of the lowest hop found at charge −1 (from H on metal to a hydroxyl), at 100 °C": {"sites": 4, "mean": {"HSE06": 1.4, "DD-PBE0": 1.1, "HISS": -1.5, "HSE06, relaxed": 1.5}, "standard_deviation": {"HSE06": 1.6, "DD-PBE0": 1.6, "HISS": 1.9, "HSE06, relaxed": 1.6}}, "log10 of the rate per second of the lowest hop found at charge −1 (from H on metal to a hydroxyl), at 250 °C": {"sites": 4, "mean": {"HSE06": 4.7, "DD-PBE0": 4.5, "HISS": 2.7, "HSE06, relaxed": 4.8}, "standard_deviation": {"HSE06": 0.9, "DD-PBE0": 1.0, "HISS": 1.3, "HSE06, relaxed": 1.0}}, "log10 of the rate per second of the lowest hop found at charge −1 (from H on metal to a hydroxyl), at 400 °C": {"sites": 4, "mean": {"HSE06": 6.6, "DD-PBE0": 6.5, "HISS": 5.1, "HSE06, relaxed": 6.7}, "standard_deviation": {"HSE06": 0.6, "DD-PBE0": 0.6, "HISS": 0.9, "HSE06, relaxed": 0.7}}}